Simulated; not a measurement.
{"formula": "FeCoAl12", "space_group": "Amm2", "property": "electron–phonon coupling and superconductivity", "method": {"name": "Harmonic phonons and their coupling to the electrons by linear response in r²SCAN, without spin–orbit coupling, and then the isotropic Eliashberg equations, with an assumed μ* of 0.13, the conventional value (arXiv:cond-mat/9604124), which we take at the phonons' root mean square energy", "program": "dft", "known_error": "In our tests on 39 superconductors it gave 0.3 to 5.5 times the measured transition temperature, and typically 1.3 times, on 20 its λ was typically 1.5 times the value inferred from experiment, and a few metals that hardly superconduct, or don't, got transitions of up to 12 K."}, "notes": ["The mesh of phonons stands for a supercell 11 Å wide. The electrons' smearing of 0.4 eV, with which the phonons were calculated, can hide a weak charge-density wave. For the sums over the Fermi surface, the phonons and their coupling were interpolated onto a much denser mesh.", "A transition temperature of zero means that none was found down to 0.1 K.", "Our own script gets the gap at 0 K, which is Δ and not 2Δ, from the isotropic transition by Mitrović's fit, the coherence length from that gap, and the penetration depth from λ and the plasma energy, as means over directions for a crystal without defects.", "The remaining notes are on the crystal's structure and ground state.", "r²SCAN puts the magnetic metals Cr, Fe and Co too low in energy beside many of their compounds, so one that has been made can seem unstable, most of all where that element is among its competing phases."], "caution": "Some of these results are doubtful; see the notes after them.", "values": {"electron_phonon_coupling_lambda": 0.39, "lambda_by_the_element_that_moves": {"Fe": 0.03, "Co": 0.03, "Al": 0.33}, "three_lowest_branches_share_of_lambda_percent": 28, "most_strongly_coupled_share_of_the_zone_that_gives_half_of_lambda_percent": 42, "superconducting_temperature_K": 0.21, "superconducting_temperature_at_other_mu_star_K": {"0.10": 0.56, "0.16": 0}, "superconducting_temperature_anisotropic_K": 0.25, "superconducting_temperature_by_mcmillans_formula_K": 0.29, "superconducting_temperature_by_allen_and_dynes_formula_K": 0.29, "superconducting_gap_meV": 0.032, "london_penetration_depth_nm": 66, "coherence_length_nm": 2200, "sommerfeld_coefficient_with_phonon_enhancement_mJ_per_K2_per_mol_of_formula_units": 15, "states_of_both_spins_at_fermi_level_per_eV_per_atom": 0.33, "plasma_energy_eV": 3.5, "root_mean_square_fermi_speed_1e6_m_per_s": 0.46, "coupling_weighted_logarithmic_mean_phonon_energy_meV": 18, "coupling_weighted_root_mean_square_phonon_energy_meV": 27, "lambda_times_mean_square_phonon_energy_meV2": 280, "phonon_energy_below_which_half_of_lambda_lies_meV": 23, "highest_phonon_energy_meV": 58}, "structure": {"cell": {"a": 8.677, "b": 7.371, "c": 6.412}, "sites": [["Fe", "2a", 0, 0, 0], ["Co", "2b", 0.5, 0, 0.0762], ["Al", "4c", 0.1515, 0, 0.6866], ["Al", "4c", 0.3481, 0, 0.392], ["Al", "4d", 0, 0.1808, 0.3318], ["Al", "4e", 0.5, 0.1816, 0.745], ["Al", "8f", 0.2499, 0.1779, 0.0378]], "relaxed_in": "r²SCAN", "starting_structure": "a guess, made by putting other elements into another crystal's structure, and relaxing or resizing it with learned potentials"}, "ground_state": {"method": "r²SCAN", "program": "dft", "energy_above_hull_meV_per_atom": 31, "magnetic_order": "none"}, "notes_on_the_results": {"notes": ["The anisotropic transition temperature is from equations that let the gap vary over the Fermi surface, and follow the density of states away from the Fermi level. At a quarter of that temperature, the middle 90% of the states at the Fermi level have gaps of 0.028 to 0.048 meV, a spread of 56% of their mean. With a transition under 1 K, that spread is unsure, and isn't among the values.", "With an eighth of the points on the mesh for the Fermi surface, λ comes out 2% higher, and the transition within 0.1 K. The full mesh's density of states is within 3% of the converged one. The phonons' own mesh wasn't refined. At q = (0, 0.5, 0.5), q = (0.5, 0, 0) and q = (0.5, 1, 0) in the reciprocal axes of the cell that is given, where a distortion would double the primitive cell, the phonons are merely interpolated, so an instability there could be missed."]}, "run_times": {"this_property": ["r²SCAN single point (14 atoms, 48 k-points): 12 s on 4 vCPUs (AMD EPYC).", "r²SCAN single point (14 atoms, 500 k-points): 7 s on 16 vCPUs (AMD EPYC).", "r²SCAN relaxation (14 atoms, 192 k-points, 5 steps): 11 s on 16 vCPUs (AMD EPYC).", "r²SCAN DFPT electron–phonon coupling with its ground state, Boltzmann resistivity and Eliashberg equations (14 atoms, 216 k-points, 8-point q-mesh, 4,096-point fine k- and q-mesh): 48 min on 60 vCPUs (Intel Xeon).", "Together these used 49 vCPU-hours."]}}